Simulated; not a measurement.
{"property": "hyperfine couplings of a paramagnetic defect, as ESR and ENDOR would see them", "host": "wurtzite AlN", "formula": "AlN", "defect": "Be on a site of Al next to Be on a site of Al", "symbol": "Be_Al–Be_Al", "charge": -1, "spin_S": "1/2", "method": "Every coupling is calculated by DFT, and not measured, in the plane-wave PAW program VASP 6.6.1 (a patched build), with the tensors as in Szász, Hornos, Marsman and Gali (Phys. Rev. B 88, 075202). Each is under its method's name: the screened hybrid HSE06; DD-PBE0, an unscreened hybrid with a share of 1/ε∞ = 0.236 of exact exchange (with ε∞ from r²SCAN in our DFT code); the meta-GGA r²SCAN; or the GGA PBEsol. With less exact exchange a trapped carrier tends to spread further. The cell has 160 sites, on r²SCAN's lattice from our DFT code, with the Γ point alone, a cutoff of 400 eV and the PAW files Al_GW, Be_sv and N. The starting structure and the spin came from an earlier search over sites, shapes and spins, in r²SCAN and HSE06 in our DFT code. HSE06 relaxed it at that spin, aiming at forces under 0.05 eV/Å. Each method was then made self-consistent at that one structure and spin, from HSE06's orbitals. To show the one k-point's error, which is probably smaller in the hybrids, PBEsol was also run on a 2×2×2 Monkhorst–Pack mesh. The contact term includes VASP's perturbative term for the core's polarisation at N, which VASP finds with a GGA's potential in every method. It leaves out the frozen core's polarisation at Al. The calculation is scalar-relativistic, with no spin–orbit coupling, and so has no g shift and no orbital term. It has no vibrations either. Nuclear spins, moments and abundances are from EasySpin's table, after Stone (IAEA INDC(NDS)-0658 and 0650).", "lab_check": "For nuclei other than transition-metal guests' own, the method passed its check against 73 measured couplings of 45 centres: HSE06's median error in a coupling's size was 7%, with 65 within 30%. DD-PBE0's was 7%, r²SCAN's 10% and PBEsol's 19%. HSE06's median error in 16 measured quadrupole couplings' sizes was 8%, and 58 of 71 centres had the point group of their source's model. Signs weren't checked, and many of the measured values were read from abstracts or from others' tables. Another 8 measured centres have no finished calculation.", "known_error": "In tests in HSE06 on a few centres, the largest coupling of the atom with the most spin changed by up to 7% in a cell twice as large (5 centres, in SiC, AlN, Si₃N₄ and HfO₂), by up to 3% with a higher cutoff and finer grids (9 centres), and by under 1% when relaxed further (10). In the first two of those tests, weaker couplings changed by up to 11% and 6%. All of those were at the Γ point. For five more centres in smaller cells of InGaZnO₄, In₂O₃ and ZnO, three of them at a mean-value point, the higher cutoff and finer grids changed none by over 4%. In narrower gaps the spin reaches further, and the errors are larger: for Se⁺ in Si, in PBEsol, 512 sites on a mesh changed the nearest Si's coupling by about 20%, and a weaker one by over a factor of two. Each PAW file was tested on a few small radicals or free ions, against all-electron X2C in PySCF in the same functional, with the coupling's operator by our own code. Each isotope below has VASP's error in a for the worst test with s-like spin, and for the worst with pure p or d spin, whose a comes from polarisation alone, where there was such a test. Those errors are percentages of the all-electron HSE06 value, and a positive one lies on the side away from zero. With p or d spin, much of r²SCAN's and PBEsol's difference from HSE06 in a is this error in the core's treatment, so b and the atoms' spins compare the functionals more fairly. The field gradients weren't tested in that way. Quadrupole couplings of B, Zn, Ga, Ge and In may be somewhat off. Searching 61 defects again, with three times the random moves, found a lower state at 7 of their 183 stable charges (4%).", "definitions": "Couplings are for H = S·A·I, with the state's whole spin S, and include the sign of the isotope's magnetic moment. The isotropic part a is the contact term. The axial part b is half of the dipolar principal value of largest size, so an axial tensor has a + 2b along its axis and a − b across it. At g = 2, 28.0 MHz splits a line by 1 mT. Vzz is the electric field gradient's principal value of largest size, and η is |Vxx − Vyy|/|Vzz|. In the methods other than HSE06, b and Vzz are from the principal values whose axes lie nearest to HSE06's. An atom's spin is the net spin, in electrons, of all the space that is nearer to it than to any other atom, so a vacancy's is shared among its neighbours. The parts by angular momentum are those within its PAW sphere, which misses much of a diffuse orbital and can take in some of a neighbour's. Places are in Å from the defect's middle. They and the axes are in the Cartesian frame of the primitive cell below. A small v is a vacancy.", "notes": ["The quadrupole coupling of Al may be somewhat too small, through its PAW file.", "The quadrupole coupling of Be may be somewhat too large, through its PAW file.", "In r²SCAN the a of Be is a little rough. "], "structure_in_HSE06": {"in_words": "One Be lies 0.41 Å from a 4-fold site of Al, with 3 N at 1.71 to 1.73 Å. One Be lies on a 4-fold site of Al, with 4 N at 1.77 to 1.84 Å. Those two atoms are 3.47 Å apart.", "atoms_as_element_x_y_z_spin": ["Be 0.00 0.92 -1.47 0.01", "Be 0.00 -0.92 1.47 -0.01", "N 0.00 -0.77 -1.67 0.02", "N 1.48 1.79 -1.65 0.02", "N -1.48 1.79 -1.65 0.02", "N 0.00 0.82 1.13 0.78", "N -1.50 -1.73 0.87 0.00", "N 1.50 -1.73 0.87 0.00", "N 0.00 -0.87 3.31 0.07"]}, "spin_on_all_atoms_by_element": {"HSE06": {"Al": 0.01, "Be": 0.01, "N": 0.98}, "DD-PBE0": {"Al": 0.01, "Be": 0.01, "N": 0.98}, "r²SCAN": {"Al": 0.01, "Be": 0.0, "N": 0.99}, "PBEsol": {"Al": 0.03, "Be": 0.01, "N": 0.96}, "PBEsol on the mesh": {"Al": 0.03, "Be": 0.01, "N": 0.96}}, "isotopes": {"⁹Be": {"I": "3/2", "γ/2π_MHz/T": -5.983, "Q_barn": 0.0529, "natural_abundance_percent": 100.0, "tests_on_radicals": {"with s-like spin": {"all_electron_a_in_HSE06_MHz": -180, "VASP's_error_percent": {"HSE06": 0, "r²SCAN": -8, "PBEsol": 1}}, "VASP's_error_in_b_in_HSE06_percent": -4}}, "¹⁴N": {"I": "1", "γ/2π_MHz/T": 3.078, "Q_barn": 0.02044, "natural_abundance_percent": 99.632, "tests_on_radicals": {"with s-like spin": {"all_electron_a_in_HSE06_MHz": 127, "VASP's_error_percent": {"HSE06": 2, "r²SCAN": 13, "PBEsol": 5}}, "with pure p spin": {"all_electron_a_in_HSE06_MHz": 26.2, "VASP's_error_percent": {"HSE06": 6, "r²SCAN": 67, "PBEsol": 22}}, "VASP's_error_in_b_in_HSE06_percent": 3}}, "²⁷Al": {"I": "5/2", "γ/2π_MHz/T": 11.103, "Q_barn": 0.1466, "natural_abundance_percent": 100.0, "tests_on_radicals": {"with s-like spin": {"all_electron_a_in_HSE06_MHz": 640, "VASP's_error_percent": {"HSE06": -1, "r²SCAN": -5, "PBEsol": 0}}, "with pure p spin": {"all_electron_a_in_HSE06_MHz": -118, "VASP's_error_percent": {"HSE06": 4, "r²SCAN": 11, "PBEsol": -4}}, "VASP's_error_in_b_in_HSE06_percent": 0}}}, "about_the_shells": "No symmetry was imposed on the runs. The approximate point group has those of the crystal's operations that keep the nearby atoms within 0.07 Å (0.2 Å in a flexible network, if its bonds match), and the main spins and their couplings within 15%, in HSE06 or on a mesh if one was run. Spins and tensors are averaged over it, since the supercell and its k-point often have less symmetry than the defect. Where they split like nuclei by more than that, the group found is too low. A shell is the nuclei of one element that lie about as far from the defect's middle and whose principal values match within about 5% of the largest, by symmetry or by chance. Its values are their mean, and its place, neighbours and axis are those of one of them. Only the defect's own atoms, those with the most spin and the most strongly coupled are given, and none that lies nearly as close to the defect's image in the next cell. The values are for one frozen structure, whose spin can be gathered on fewer atoms than ESR finds. A real centre that hops or tunnels between like distortions shows their average, and one on another of the host's sites may differ.", "approximate_point_group": "Cs", "shells": [{"nucleus": "⁹Be", "count": 1, "role": "the defect's own", "place_Å": "0.00 -0.92 1.47", "from_the_nearest_atom_with_the_most_spin_Å": 1.77, "neighbours": "4 N at 1.77 to 1.84 Å", "spin_on_each_atom": {"HSE06": -0.007, "DD-PBE0": -0.006, "r²SCAN": -0.008, "PBEsol": -0.003, "PBEsol on the mesh": -0.003}, "spin_in_its_sphere_in_HSE06": {"s": -0.003, "p": -0.007}, "isotropic_a_MHz": {"HSE06": 4.28, "DD-PBE0": 4.23, "r²SCAN": 4.83, "PBEsol": 3.33, "PBEsol on the mesh": 3.34}, "axial_b_MHz": {"HSE06": -1.04, "DD-PBE0": -1.04, "r²SCAN": -0.96, "PBEsol": -0.81, "PBEsol on the mesh": -0.81}, "principal_values_in_HSE06_MHz": [5.63, 5.01, 2.2], "axis_of_b_in_HSE06": "0.00 0.99 -0.15", "quadrupole_coupling_eQVzz/h_MHz": {"HSE06": 0.24, "DD-PBE0": 0.24, "r²SCAN": 0.25, "PBEsol": 0.28, "PBEsol on the mesh": 0.28}}, {"nucleus": "⁹Be", "count": 1, "role": "the defect's own", "place_Å": "0.00 0.92 -1.47", "from_the_nearest_atom_with_the_most_spin_Å": 2.6, "neighbours": "3 N at 1.71 to 1.73 Å", "spin_on_each_atom": {"HSE06": 0.013, "DD-PBE0": 0.013, "r²SCAN": 0.01, "PBEsol": 0.014, "PBEsol on the mesh": 0.014}, "spin_in_its_sphere_in_HSE06": {"s": -0.001}, "isotropic_a_MHz": {"HSE06": 1.54, "DD-PBE0": 1.52, "r²SCAN": 2.21, "PBEsol": -0.03, "PBEsol on the mesh": 0.0}, "axial_b_MHz": {"HSE06": -0.67, "DD-PBE0": -0.67, "r²SCAN": -0.61, "PBEsol": -0.54, "PBEsol on the mesh": -0.55}, "principal_values_in_HSE06_MHz": [2.21, 2.21, 0.19], "axis_of_b_in_HSE06": "0.00 -0.03 1.00", "quadrupole_coupling_eQVzz/h_MHz": {"HSE06": 2.01, "DD-PBE0": 2.0, "r²SCAN": 1.93, "PBEsol": 1.88, "PBEsol on the mesh": 1.88}, "η_in_HSE06": 0.09}, {"nucleus": "¹⁴N", "count": 1, "role": "the one with the most spin in HSE06", "place_Å": "0.00 0.82 1.13", "neighbours": "1 Be at 1.77 Å and 2 Al at 1.88 Å", "spin_on_each_atom": {"HSE06": 0.777, "DD-PBE0": 0.774, "r²SCAN": 0.75, "PBEsol": 0.649, "PBEsol on the mesh": 0.654}, "spin_in_its_sphere_in_HSE06": {"s": 0.017, "p": 0.492}, "isotropic_a_MHz": {"HSE06": 21.5, "DD-PBE0": 20.9, "r²SCAN": 43.3, "PBEsol": 15.8, "PBEsol on the mesh": 15.9}, "core's_part_of_a_in_HSE06_MHz": -35.3, "axial_b_MHz": {"HSE06": 35.6, "DD-PBE0": 35.5, "r²SCAN": 34.9, "PBEsol": 29.6, "PBEsol on the mesh": 29.8}, "principal_values_in_HSE06_MHz": [92.6, -14.2, -14.0], "axis_of_b_in_HSE06": "0.00 -0.02 1.00", "quadrupole_coupling_eQVzz/h_MHz": {"HSE06": 5.8, "DD-PBE0": 5.8, "r²SCAN": 5.61, "PBEsol": 4.93, "PBEsol on the mesh": 4.95}, "η_in_HSE06": 0.02}, {"nucleus": "²⁷Al", "count": 2, "place_Å": "1.57 1.81 1.44", "from_the_nearest_atom_with_the_most_spin_Å": 1.88, "neighbours": "4 N at 1.87 to 1.91 Å", "spin_on_each_atom": {"HSE06": 0.001, "DD-PBE0": 0.001, "r²SCAN": -0.001, "PBEsol": 0.002, "PBEsol on the mesh": 0.002}, "spin_in_its_sphere_in_HSE06": {"s": -0.003, "p": -0.005, "d": 0.004}, "isotropic_a_MHz": {"HSE06": -30.0, "DD-PBE0": -29.8, "r²SCAN": -30.5, "PBEsol": -24.6, "PBEsol on the mesh": -24.7}, "axial_b_MHz": {"HSE06": 1.04, "DD-PBE0": 1.04, "r²SCAN": 0.8, "PBEsol": 0.87, "PBEsol on the mesh": 0.91}, "principal_values_in_HSE06_MHz": [-31.2, -30.8, -27.9], "axis_of_b_in_HSE06": "0.82 0.54 -0.20", "quadrupole_coupling_eQVzz/h_MHz": {"HSE06": 4.34, "DD-PBE0": 4.34, "r²SCAN": 4.27, "PBEsol": 4.39, "PBEsol on the mesh": 4.36}, "η_in_HSE06": 0.66}, {"nucleus": "¹⁴N", "count": 1, "place_Å": "0.00 -0.87 3.31", "from_the_nearest_atom_with_the_most_spin_Å": 2.75, "neighbours": "1 Be at 1.84 Å and 3 Al at 1.86 Å", "spin_on_each_atom": {"HSE06": 0.068, "DD-PBE0": 0.068, "r²SCAN": 0.077, "PBEsol": 0.098, "PBEsol on the mesh": 0.097}, "spin_in_its_sphere_in_HSE06": {"s": 0.004, "p": 0.048}, "isotropic_a_MHz": {"HSE06": 10.2, "DD-PBE0": 10.2, "r²SCAN": 12.0, "PBEsol": 9.4, "PBEsol on the mesh": 9.5}, "core's_part_of_a_in_HSE06_MHz": -3.42, "axial_b_MHz": {"HSE06": 3.66, "DD-PBE0": 3.69, "r²SCAN": 4.15, "PBEsol": 4.95, "PBEsol on the mesh": 4.92}, "principal_values_in_HSE06_MHz": [17.6, 6.62, 6.55], "axis_of_b_in_HSE06": "0.00 -0.53 0.85", "quadrupole_coupling_eQVzz/h_MHz": {"HSE06": 0.45, "DD-PBE0": 0.45, "r²SCAN": 0.52, "PBEsol": 0.75, "PBEsol on the mesh": 0.73}, "η_in_HSE06": 0.32}, {"nucleus": "¹⁴N", "count": 2, "place_Å": "1.56 1.83 3.34", "from_the_nearest_atom_with_the_most_spin_Å": 2.89, "neighbours": "4 Al at 1.88 to 1.91 Å", "spin_on_each_atom": {"HSE06": 0.031, "DD-PBE0": 0.031, "r²SCAN": 0.034, "PBEsol": 0.039, "PBEsol on the mesh": 0.039}, "spin_in_its_sphere_in_HSE06": {"s": 0.002, "p": 0.023}, "isotropic_a_MHz": {"HSE06": 3.44, "DD-PBE0": 3.39, "r²SCAN": 4.11, "PBEsol": 2.53, "PBEsol on the mesh": 2.41}, "core's_part_of_a_in_HSE06_MHz": -1.65, "axial_b_MHz": {"HSE06": 1.84, "DD-PBE0": 1.84, "r²SCAN": 2.02, "PBEsol": 2.12, "PBEsol on the mesh": 2.11}, "principal_values_in_HSE06_MHz": [7.11, 1.62, 1.58], "axis_of_b_in_HSE06": "0.53 0.31 0.79", "quadrupole_coupling_eQVzz/h_MHz": {"HSE06": 0.11, "DD-PBE0": 0.11, "r²SCAN": 0.13, "PBEsol": 0.17, "PBEsol on the mesh": 0.14}, "η_in_HSE06": 0.41}, {"nucleus": "¹⁴N", "count": 2, "place_Å": "-1.48 1.79 -1.65", "from_the_nearest_atom_with_the_most_spin_Å": 3.29, "neighbours": "1 Be at 1.73 Å and 3 Al at 1.88 to 1.90 Å", "spin_on_each_atom": {"HSE06": 0.018, "DD-PBE0": 0.018, "r²SCAN": 0.021, "PBEsol": 0.024, "PBEsol on the mesh": 0.024}, "spin_in_its_sphere_in_HSE06": {"s": 0.001, "p": 0.013}, "isotropic_a_MHz": {"HSE06": 2.11, "DD-PBE0": 2.08, "r²SCAN": 2.68, "PBEsol": 1.69, "PBEsol on the mesh": 1.59}, "core's_part_of_a_in_HSE06_MHz": -0.96, "axial_b_MHz": {"HSE06": 1.1, "DD-PBE0": 1.11, "r²SCAN": 1.25, "PBEsol": 1.33, "PBEsol on the mesh": 1.31}, "principal_values_in_HSE06_MHz": [4.3, 1.02, 1.0], "axis_of_b_in_HSE06": "0.44 -0.27 0.86", "quadrupole_coupling_eQVzz/h_MHz": {"HSE06": -0.36, "DD-PBE0": -0.36, "r²SCAN": -0.37, "PBEsol": -0.37, "PBEsol on the mesh": -0.36}, "η_in_HSE06": 0.77}, {"nucleus": "¹⁴N", "count": 1, "place_Å": "0.00 -0.77 -1.67", "from_the_nearest_atom_with_the_most_spin_Å": 3.22, "neighbours": "1 Be at 1.71 Å and 3 Al at 1.88 Å", "spin_on_each_atom": {"HSE06": 0.018, "DD-PBE0": 0.018, "r²SCAN": 0.021, "PBEsol": 0.025, "PBEsol on the mesh": 0.024}, "spin_in_its_sphere_in_HSE06": {"s": 0.001, "p": 0.013}, "isotropic_a_MHz": {"HSE06": 1.83, "DD-PBE0": 1.8, "r²SCAN": 2.42, "PBEsol": 1.46, "PBEsol on the mesh": 1.42}, "core's_part_of_a_in_HSE06_MHz": -0.94, "axial_b_MHz": {"HSE06": 1.08, "DD-PBE0": 1.09, "r²SCAN": 1.26, "PBEsol": 1.39, "PBEsol on the mesh": 1.33}, "principal_values_in_HSE06_MHz": [4.0, 0.75, 0.74], "axis_of_b_in_HSE06": "0.00 0.52 0.86", "quadrupole_coupling_eQVzz/h_MHz": {"HSE06": -0.3, "DD-PBE0": -0.3, "r²SCAN": -0.32, "PBEsol": -0.32, "PBEsol on the mesh": -0.28}, "η_in_HSE06": 0.53}], "agreement_between_methods": {"about": "Each is against HSE06. The overlap is 1 − Σ|s − s′|/Σ(|s| + |s′|) over all atoms, and is 1 where their spins are the same. The counts and the mean are over the shells above that have a principal value of 5 MHz or more in HSE06, and the mean is of the changes' sizes, in the principal value whose axis lies nearest to that of HSE06's largest. DD-PBE0 has nearly HSE06's share of exact exchange in this host, so their agreement is little test.", "DD-PBE0": {"overlap_of_the_atoms'_spins": 1.0, "shells_with_the_same_sign_of_a": "5 of 5", "same_strongest_shell": true, "mean_change_in_the_largest_principal_value_percent": 1}, "r²SCAN": {"overlap_of_the_atoms'_spins": 0.96, "shells_with_the_same_sign_of_a": "5 of 5", "same_strongest_shell": true, "mean_change_in_the_largest_principal_value_percent": 12}, "PBEsol": {"overlap_of_the_atoms'_spins": 0.87, "shells_with_the_same_sign_of_a": "5 of 5", "same_strongest_shell": true, "mean_change_in_the_largest_principal_value_percent": 14}}, "host_crystal": {"space_group": "P6_3mc", "primitive_cell_Å": ["3.1071 0.0000 0.0000", "-1.5536 2.6908 0.0000", "0.0000 0.0000 4.9789"], "supercell_matrix": [[-4, 0, 0], [1, -2, 2], [2, 5, 0]], "nearest_image_Å": 12.4}, "run_times": ["a rough start in PBEsol or PBEsol+U, an HSE06 relaxation, and the couplings in HSE06 and then in the three other methods, and in PBEsol on a mesh, in VASP (160 atoms): 4,720 s on 16 vCPUs (Intel Xeon)."]}